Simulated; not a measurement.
{"formula": "BaCaAl4O8", "space_group": "Imm2", "property": "electronic permittivity and Born charges", "method": {"name": "HSE06 perturbation theory, with the ions held, on the structure from r²SCAN", "program": "dft", "known_error": "In our tests of HSE06 on 19 crystals without moments, the electronic permittivity was typically 2% from the measured one, and at worst 35% too low."}, "notes": ["The indices and the reflectance, at normal incidence, hold well below the gap and above the vibrations, and the polarisability is by Clausius and Mossotti's relation. A single permittivity is a mean over directions, and the single index and the reflectance follow from the mean electronic permittivity. The principal indices are listed lowest first, and the birefringence is their spread.", "Tensors have x along a and y in the plane of a and b, and a Born tensor is that of the atom at its site's listed position, with a row for each direction of the field. An element's sites are numbered in the structure's order.", "The structure's stability wasn't tested in HSE06.", "The remaining notes are on the crystal's structure and ground state.", "The gap in r²SCAN is typically 20 to 30% too narrow, by our tests."], "values": {"electronic_permittivity": 2.83, "refractive_index": 1.68, "principal_refractive_indices": [1.677, 1.677, 1.692], "birefringence": 0.016, "reflectance_below_the_gap": 0.065, "electronic_polarisability_Å3_per_formula_unit": 16.6, "electronic_permittivity_tensor": [[2.81, 0, 0], [0, 2.86, 0], [0, 0, 2.81]], "born_charges_e": [{"site": "Ba", "mean": 2.67, "tensor": [[2.95, 0, 0], [0, 2.61, 0], [0, 0, 2.45]]}, {"site": "Ca", "mean": 2.41, "tensor": [[2.4, 0, 0], [0, 2.42, 0], [0, 0, 2.42]]}, {"site": "Al", "mean": 2.52, "tensor": [[2.38, 0, -0.18], [-0.02, 2.6, -0.03], [-0.03, -0.04, 2.57]]}, {"site": "O1", "mean": -1.89, "tensor": [[-1.69, 0, 0.18], [0, -2.17, 0], [0.18, 0, -1.81]]}, {"site": "O2", "mean": -1.92, "tensor": [[-2.41, 0, 0], [0, -1.79, -0.16], [0, -0.12, -1.57]]}, {"site": "O3", "mean": -1.88, "tensor": [[-1.67, 0.18, 0.16], [0.19, -1.88, -0.14], [0.11, -0.13, -2.1]]}]}, "structure": {"cell": {"a": 8.147, "b": 9.03, "c": 5}, "sites": [["Ba", "2a", 0, 0, 0], ["Ca", "2b", 0, 0.5, 0.4321], ["Al", "8e", 0.2047, 0.333, 0.9572], ["O", "4c", 0.2046, 0, 0.5592], ["O", "4d", 0, 0.3304, 0.0639], ["O", "8e", 0.2077, 0.3253, 0.6048]], "relaxed_in": "r²SCAN", "starting_structure": "a calculated one, made by putting other elements into a structure from the Materials Project or the Crystallography Open Database and relaxing it with the learned potential PET-OMat"}, "ground_state": {"method": "r²SCAN", "program": "dft", "energy_above_hull_meV_per_atom": 0, "magnetic_order": "none"}, "run_times": {"this_property": ["HSE06 single point (14 atoms, 3×3×3 k-mesh): 9 s on 16 vCPUs (AMD EPYC).", "HSE06 DFPT permittivity and Born charges with their ground state (14 atoms, 3×3×3 k-mesh, further k-points of its own for the field's response): 37 s on 16 vCPUs (AMD EPYC).", "Together these used 12 vCPU-minutes."]}}